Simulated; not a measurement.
{"formula": "Co2Cr3O12", "space_group": "Pbcn", "property": "refractive index and optical absorption", "method": {"name": "r²SCAN+U by independent particles, moved to HSE06's gap, without excitons, local fields, phonons or spin–orbit coupling", "program": "dft", "known_error": "We have no test on magnets, and in our tests on 54 other crystals with direct gaps over 1.2 eV, it missed the refractive index measured below the gap by 3% on average."}, "notes": ["In a magnet one shift for all transitions is crude, and those within an ion's own shell, which colour many such crystals, are missing.", "The onsets share the error of HSE06's gap. In our tests on 44 magnetic insulators of 3d metals, HSE06 missed the measured gap, mostly an edge of absorption, by 0.7 eV on average, and was usually too wide.", "Coordinates of k are in the reciprocal axes of the conventional cell.", "The remaining notes are on the crystal's structure and ground state.", "In our tests on oxides, the gap in r²SCAN with a U missed measured ones by 0.5 eV on average, and was about as often too wide as too narrow.", "r²SCAN+U can choose the wrong magnetic order, or give one to a crystal that really has none."], "caution": "The crystal's structure or ground state is in some doubt; see the notes after the results.", "values": {"refractive_index_at_long_wavelengths": 2.32, "electronic_permittivity": 5.38, "refractive_index_at_589_nm": 2.61, "refractive_index_at_589_nm_by_polarisation": {"along a": 2.43, "along b": 2.77, "along c": 2.61}, "birefringence_at_long_wavelengths": 0.174, "birefringence_at_589_nm": 0.333, "abbe_number": null, "onset_of_direct_absorption_at_1_per_μm_eV": 2.45, "onset_above_band_gap_eV": 0.22, "onset_of_direct_absorption_at_10_per_μm_eV": 2.66, "direct_absorption_at_589_nm_per_μm": 0, "efficiency_of_an_ideal_solar_cell_0.5_μm_thick_by_direct_absorption_percent": 13.0}, "structure": {"cell": {"a": 12.26, "b": 8.902, "c": 8.908}, "sites": [["Co", "8d", 0.1213, 0.2492, 0.04], ["Cr", "4c", 0, 0.5174, 0.25], ["Cr", "8d", 0.1473, 0.0906, 0.3817], ["O", "8d", 0.0262, 0.1572, 0.4112], ["O", "8d", 0.0523, 0.3797, 0.8814], ["O", "8d", 0.0964, 0.4071, 0.1806], ["O", "8d", 0.1463, 0.0973, 0.903], ["O", "8d", 0.1856, 0.1286, 0.2108], ["O", "8d", 0.2318, 0.1633, 0.5022]], "relaxed_in": "r²SCAN+U (U = 2.3 eV on Co and 1 eV on Cr)", "starting_structure": "a calculated one from the Alexandria database"}, "ground_state": {"method": "r²SCAN+U", "program": "dft", "energy_above_hull_meV_per_atom": 64, "magnetic_order": "antiferromagnetic", "kind_of_order_is_decided_in_this_method": false}, "notes_on_the_results": {"notes": ["Every transition is moved up by 1.01 eV, which makes the least direct gap 2.33 eV, as in HSE06. The band gap in HSE06 is 2.22 eV, and without phonons nothing is absorbed between the two.", "The transition across r²SCAN+U's least direct gap, at the zone-boundary point k = (0, 0.5, 0), is weak: its Kane energy 2|p|²/m is 0.05 eV, as a mean over polarisations (0.05 along a, 0.06 along b and 0.05 along c). That is summed over the 2 transitions within about 0.03 eV of the lowest. The first transition at that point whose mean Kane energy is 1 eV or more lies 1.82 eV higher.", "Some polarisation reaches 1 per μm at 2.36 eV, and at 2.51 eV all of them do, a spread of 0.15 eV. By axis, it is first reached at 2.36 eV along a, 2.51 eV along b and 2.46 eV along c.", "Up to 9 eV, the mean ε₂, smoothed by 0.1 eV, has peaks of 5.3 at 3.0 eV, 7.4 at 4.5 eV and 6.7 at 6.3 eV.", "The mean index rises by 0.4946 from 656 to 486 nm, for an Abbe number of 3.3, which doesn't count, since the crystal absorbs at or near those wavelengths.", "Sunlight (AM1.5G) offers 10.2 mA/cm² above the band gap of 2.22 eV, of which a film 500 nm thick on a mirror, with no reflection at its front, absorbs 7.4 by direct transitions. With only the radiative loss of a perfect absorber with that gap, a film's efficiency would be 13.0%.", "The remaining notes are on the crystal's structure and ground state.", "The magnetic order is undecided, since the lowest states are too close to rank with confidence.", "The gap depends on the order: in r²SCAN+U and on the same k-points, another state, with a net moment of 8.0 μB per formula unit, has a gap that is 0.07 eV narrower."]}, "run_times": {"this_property": ["HSE06 single point with band energies (68 atoms, 4 k-points, bands at 5 k-points, spin-polarised): 2.5 min on 32 vCPUs (Intel Xeon).", "r²SCAN+U single point with independent-particle optics (68 atoms, 36 k-points, 18-point k-mesh for the optics, 601 bands, k·p interpolation between the k-points, spin-polarised): 2.9 min on 16 vCPUs (AMD EPYC).", "r²SCAN+U single point with independent-particle optics (68 atoms, 36 k-points, 1 k-point for the optics, 187 empty bands, spin-polarised): 6.1 min on 16 vCPUs (AMD EPYC).", "Together these used 3.7 vCPU-hours."]}}